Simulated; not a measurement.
{"formula": "LiNiPaO4", "space_group": "Imma", "property": "relaxed structure and formation energy", "method": {"name": "r²SCAN+U (U = 2.4 eV on Ni)", "program": "dft", "known_error": "On oxides and halides with a U in our tests, it missed measured formation enthalpies by 0.03 eV per atom and volumes by 1% on average."}, "notes": ["A learned potential took the relaxation's first steps, and DFT finished it. No distortion of lower symmetry was looked for, except any that an order of spins or orbitals brings, so the crystal may be unstable against one.", "The values with spin–orbit coupling rest on a further run, with no atom moved and the spins started along c. All the others leave it out. With Pa to Cm we haven't tested the coupling's effect on the formation energy against measurement, and it can differ much between functionals and between programs.", "The hull is built from a list of measured and predicted phases of these elements, in the same method. Most of those were relaxed by a learned potential and then loosely by DFT, which in a few left the potential's cell as it was.", "The energies of the metals with a U, and of O₂, F₂ and Cl₂, each have a shift that is fitted to measured formation enthalpies.", "A label such as O1 counts that element's sites, in the structure's order.", "The formation energy is relative to bcc Li, Ni's fitted energy, tetragonal Pa and O₂'s fitted energy.", "Our list of phases has no other structure of this formula, so none was compared.", "Few compounds of Pa have been made, so a missing competing phase is likelier than usual.", "Protactinium has no stable isotope, so this crystal is radioactive.", "Its gap is called direct or indirect in the zone of the magnetic cell, which is twice as large as the crystal's primitive cell and folds its bands.", "In our tests on oxides of divalent Mn or Ni, the gap in r²SCAN with a U was mostly too narrow, by up to 1.8 eV.", "With spin–orbit coupling a gap in r²SCAN+U is usually too narrow, so it needn't be nearer the real one than the gap without.", "r²SCAN+U can choose the wrong magnetic order, or give one to a crystal that really has none."], "values": {"formation_energy_eV_per_atom": -2.727, "energy_above_hull_meV_per_atom": 128, "band_gap_eV": 3.07, "gap_is_direct": true, "least_direct_gap_eV": 3.07, "density_g_per_cm3": 6.72, "volume_Å3_per_atom": 12.72, "magnetic_order": "antiferromagnetic", "kind_of_order_is_decided_in_this_method": true, "net_moment_μB_per_formula_unit": 0.0, "formation_energy_with_spin_orbit_eV_per_atom": -2.741, "band_gap_with_spin_orbit_eV": 2.89, "dimensions_of_bonding": 3, "is_polar": false, "nearest_neighbours_Å": {"Li–O": 1.9, "Pa–O": 2.09, "Ni–O": 2.11}, "neighbours": {"Li": "4 O (2 at 1.90 and 2 at 2.37 Å, the nearest two 121° apart) [LiO₄, with angles of 103, 121 and 125°]", "Ni": "6 O (4 at 2.11 and 2 at 2.12 Å) [NiO₆ octahedron, angles 87 to 93°]", "Pa": "6 O (2 at 2.09 and 4 at 2.24 Å) [PaO₆ octahedron, angles 74 to 106°]", "O1": "1 Pa at 2.09 Å, 2 Ni at 2.11 Å and 1 Li at 2.37 Å", "O2": "1 Li at 1.90 Å, 1 Ni at 2.12 Å and 2 Pa at 2.24 Å"}, "shortest_distances_of_other_pairs_Å": {"Ni–Ni": 3.01, "Ni–Pa": 3.12, "Li–Ni": 3.4, "Pa–Pa": 3.57, "Li–Pa": 3.63, "Li–Li": 3.72}, "lowest_mixture_of_other_formulas": [{"formula": "LiPaO3", "space_group": "Cmcm", "share_of_atoms": 0.714, "formation_energy_eV_per_atom": -3.503, "structure_is_from": "our own calculations"}, {"formula": "NiO", "space_group": "Fm-3m", "share_of_atoms": 0.286, "formation_energy_eV_per_atom": -1.234, "structure_is_from": "the Materials Project"}], "energy_above_that_mixture_meV_per_atom": 128}, "structure": {"cell": {"a": 6.021, "b": 7.145, "c": 8.282}, "sites": [["Li", "4e", 0, 0.25, 0.6176], ["Ni", "4c", 0.25, 0.25, 0.25], ["Pa", "4a", 0, 0, 0], ["O", "8h", 0, 0.0435, 0.2495], ["O", "8i", 0.2243, 0.25, 0.9951]], "relaxed_in": "r²SCAN+U (U = 2.4 eV on Ni)", "before_relaxation": {"source": "a calculated one from the Alexandria database", "space_group": "Imma", "cell": {"a": 6.09, "b": 7.138, "c": 8.425}, "sites": [["Li", "4e", 0, 0.25, 0.6216], ["Ni", "4c", 0.25, 0.25, 0.25], ["Pa", "4a", 0, 0, 0], ["O", "8h", 0, 0.0409, 0.2469], ["O", "8i", 0.2235, 0.25, 0.9961]]}}, "notes_on_the_results": {"notes": ["Through its 4 O, Li shares corners with 6 Ni and 6 Pa. Through its 6 O, Ni shares edges with 2 Ni and 4 Pa, and corners with 6 Li. Through its 6 O, Pa shares edges with 4 Ni and 2 Pa, and corners with 6 Li.", "Occupations of the d shells' natural orbitals, out of 1 for each spin, with U = 2.4 eV on Ni: Ni, majority 1.00 × 3, 0.99 × 2 and minority 1.00, 0.99, 0.98, 0.16 × 2."]}, "run_times": {"relaxation_and_ground_state": ["The learned potential PET-OMat, first guess at the structure, which DFT may not use (14 atoms): 9 s on 4 vCPUs (Intel Xeon).", "r²SCAN+U single point, 12 runs: from 7 s (14 atoms, 45 k-points, light settings) to 44 s (28 atoms, 24 k-points, spin-polarised, light settings) on 4 vCPUs (AMD EPYC), summing to 3.9 min.", "r²SCAN+U single point, 3 runs (spin-polarised): from 26 s (28 atoms, 32 k-points, light settings) to 34 s (28 atoms, 108 k-points) on 16 vCPUs, summing to 86 s.", "r²SCAN+U relaxation (14 atoms, 4×4×4 k-mesh, spin-polarised, 8 steps): 33 s on 16 vCPUs (AMD EPYC).", "r²SCAN+U single point with band energies, 3 runs (28 atoms, spin-polarised): from 41 s (108 k-points, bands at 56 k-points) to 67 s (108 k-points, bands at 11 k-points) on 16 vCPUs, summing to 2.5 min.", "r²SCAN+U+SOC single point with band energies, 2 runs (28 atoms, 24 k-points): 5.1 min (bands at 14 k-points) and 13 min (with a search for the band edges over many further k-points) on 16 vCPUs.", "Together these used 6.3 vCPU-hours."]}}